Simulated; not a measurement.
{"formula": "Sr2CuZn4Ga3", "space_group": "P-4m2", "property": "orbital make-up of the electronic states", "method": {"name": "r²SCAN, with Löwdin's projections of the states", "program": "our DFT code", "known_error": "In our tests on 61 crystals, our DFT code and VASP agreed within 0.05 eV on a centre and 1 point on a share nine times in ten, but another choice of orbitals often changes a share by 10 to 60% of itself, and typically moves a centre by 0.1 eV, or by 0.3 for an early metal's d and 0.7 for a metal's p."}, "notes": ["Our DFT code projects the states on free atoms' orbitals, made orthogonal by Löwdin's method, and our own script averages over energy, so counts and shares are approximate.", "A shell's centre is the mean energy of the middle 80% of its filled states, over all its element's atoms, and its marks are the means around their 10% and 90% points. Its count includes its share of the bonds, so a formally empty shell has one too.", "In our tests against measurement (in arXiv:1505.05245 and arXiv:2007.11150), r²SCAN put the d states of Zn and Cd 1.6 to 3.2 eV too high.", "Energies are from the Fermi level, and states are counted down to −12 eV, or −17 for Zn 3d, Ga 4s and Ga 4p. A shell may have gaps between its marks, so its centre is a mean and needn't be a level. Weight in a distant band can pull a mark far out, and the centre too.", "Densities of states are of both spins, and are converged to about 5%, except beside narrow peaks and in dips. Those at the Fermi level are averaged over about 0.1 eV, so beside a steep edge they take in its tail.", "The rest of the states lies in shells that aren't named, such as most elements' outer s, or in no orbital, as between the atoms. Most metals' empty p shells aren't projected on, so their neighbours' counts and shares take in part of that weight.", "The empty d shell of Sr is projected on for the shares, and not for the counts.", "The d shell of Sr is wide enough to take in part of the neighbours' states, so its weight at the Fermi level can be too high."], "structure": {"cell": {"a": 4.361, "c": 10.41}, "sites": [["Sr", "2g", 0, 0.5, 0.247], ["Cu", "1a", 0, 0, 0], ["Zn", "1c", 0.5, 0.5, 0.5], ["Zn", "1d", 0, 0, 0.5], ["Zn", "2g", 0, 0.5, 0.8804], ["Ga", "1b", 0.5, 0.5, 0], ["Ga", "2g", 0, 0.5, 0.6337]], "relaxed_in": "r²SCAN", "starting_structure": "a calculated one from the Alexandria database"}, "values": {"filled_shells": {"Cu 3d": {"electrons_per_atom": 9.8, "centre_eV": -2.95, "lower_mark_eV": -3.5, "upper_mark_eV": -2.3}, "Zn 3d": {"electrons_per_atom": 10.0, "centre_eV": -7.45, "lower_mark_eV": -7.7, "upper_mark_eV": -7.2}, "Ga 4s": {"electrons_per_atom": 1.6, "centre_eV": -6.3, "lower_mark_eV": -8.7, "upper_mark_eV": -2.2}, "Ga 4p": {"electrons_per_atom": 3.3, "centre_eV": -2.27, "lower_mark_eV": -5.9, "upper_mark_eV": -0.4}}, "states_at_the_fermi_level_per_eV_per_atom": 0.4, "mean_states_per_eV_per_atom_in_ranges_from_the_fermi_level": {"−1.5 to 0 eV": 0.43, "−0.3 to 0 eV": 0.38, "0 to 0.3 eV": 0.42, "0 to 1.5 eV": 0.32}, "shares_at_the_fermi_level_percent": {"Ga 4p": 41, "Sr 4d": 31, "Ga 4s": 3, "Cu 3d": 2, "Zn 3d": 1, "the rest": 22}, "states_at_the_fermi_level_per_eV_per_atom_of_its_element": {"Sr 4d": 0.61, "Cu 3d": 0.094, "Zn 3d": 0.013, "Ga 4s": 0.035, "Ga 4p": 0.54}}, "ground_state": {"method": "r²SCAN", "program": "our DFT code", "energy_above_hull_meV_per_atom": 54, "magnetic_order": "none"}, "notes_on_the_results": {"notes": ["Within 1.5 eV of the Fermi level the density of states, per eV and atom and averaged over about 0.1 eV, is highest (0.56) at −0.95 eV. Within 1.5 eV of the Fermi level it is lowest (0.24) at +1.30 eV."]}, "run_times": {"this_property": ["Our DFT code, r²SCAN single point with density of states, 2 runs (10 atoms, 256 k-points, 1,575-point k-mesh for the density of states): 31 s each on 16 vCPUs (AMD EPYC).", "Of these, the runs added for the analysis of the shells (methods run: r²SCAN) used 8.3 vCPU-minutes.", "Of these, the runs added for the analysis of the Fermi level (methods run: r²SCAN) used 8.3 vCPU-minutes.", "A calculation may also rest on runs that weren't added for it."]}}